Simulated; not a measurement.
{"formula": "Ni6Pt5", "space_group": "P1", "property": "electric field gradients and quadrupole couplings", "method": {"name": "r²SCAN", "program": "our DFT code", "known_error": "These runs use our DFT code's usual PAW data, as the ground state did."}, "notes": ["The gradients are for atoms at rest. Vzz is the tensor's principal value of largest size. A coupling is the size of eQVzz/h, for the isotope's tabulated quadrupole moment Q (Stone, IAEA, INDC(NDS)-0833, 2021). A site's number counts its element's sites in the structure's order.", "Spin–orbit coupling is left out, which can move the gradients at and beside Pt. In our tests it moved some heavy elements' by next to nothing, and Bi's in Bi₂Se₃ by over half.", "The gradients are those of the magnetic state, whose order, uneven filling of the orbitals or slight distortion can give a site a gradient or an asymmetry that the structure's symmetry forbids. Where it makes a site's atoms differ, the largest is given. An NQR line leaves out the hyperfine field of that order, which would split it.", "The remaining notes are on the crystal's structure and ground state.", "r²SCAN can give a metal moments that are too large, or that the real one lacks, and can choose the wrong order."], "caution": "Some of these results are doubtful; see the notes after them.", "values": {"sites": {"Ni1": {"Vzz_1e21_V_per_m2": 2.13, "asymmetry": 0.57, "isotope": "61Ni", "quadrupole_coupling_size_MHz": 8.34, "highest_NQR_line_MHz": 4.39}, "Ni2": {"Vzz_1e21_V_per_m2": 2.1, "asymmetry": 0.48, "isotope": "61Ni", "quadrupole_coupling_size_MHz": 8.23, "highest_NQR_line_MHz": 4.27}, "Ni3": {"Vzz_1e21_V_per_m2": 1.53, "asymmetry": 0.86, "isotope": "61Ni", "quadrupole_coupling_size_MHz": 5.99, "highest_NQR_line_MHz": 3.34}, "Ni4": {"Vzz_1e21_V_per_m2": 2.43, "asymmetry": 0.1, "isotope": "61Ni", "quadrupole_coupling_size_MHz": 9.52, "highest_NQR_line_MHz": 4.77}, "Ni5": {"Vzz_1e21_V_per_m2": 0.74, "asymmetry": 0.65, "isotope": "61Ni", "quadrupole_coupling_size_MHz": 2.91, "highest_NQR_line_MHz": 1.55}, "Ni6": {"Vzz_1e21_V_per_m2": 1.05, "asymmetry": 0.63, "isotope": "61Ni", "quadrupole_coupling_size_MHz": 4.12, "highest_NQR_line_MHz": 2.19}, "Pt1": {"Vzz_1e21_V_per_m2": -4.07, "asymmetry": 0.64, "Vzz_axis": "at 68° to its shortest bond (to Ni)"}, "Pt2": {"Vzz_1e21_V_per_m2": -2.63, "asymmetry": 0.84, "Vzz_axis": "at 65° to its shortest bond (to Ni)"}, "Pt3": {"Vzz_1e21_V_per_m2": 5.71, "asymmetry": 0.37, "Vzz_axis": "at 48° to its shortest bond (to Ni)"}, "Pt4": {"Vzz_1e21_V_per_m2": -3.23, "asymmetry": 0.66, "Vzz_axis": "towards a neighbouring Pt"}, "Pt5": {"Vzz_1e21_V_per_m2": 2.9, "asymmetry": 0.07, "Vzz_axis": "towards a neighbouring Ni"}}}, "structure": {"cell": {"a": 4.531, "b": 5.943, "c": 5.954, "alpha": 107.84, "beta": 104.86, "gamma": 98.08}, "sites": [["Ni", "1a", 0, 0, 0], ["Ni", "1a", 0.0891, 0.8124, 0.3644], ["Ni", "1a", 0.1842, 0.6329, 0.7233], ["Ni", "1a", 0.2741, 0.4515, 0.0983], ["Ni", "1a", 0.3632, 0.2691, 0.4517], ["Ni", "1a", 0.6273, 0.7189, 0.5412], ["Pt", "1a", 0.4492, 0.0703, 0.8085], ["Pt", "1a", 0.5277, 0.8988, 0.1806], ["Pt", "1a", 0.7371, 0.552, 0.9091], ["Pt", "1a", 0.8248, 0.3742, 0.2829], ["Pt", "1a", 0.9204, 0.1826, 0.638]], "relaxed_in": "r²SCAN", "starting_structure": "a calculated one from the Alexandria database"}, "ground_state": {"method": "r²SCAN", "program": "our DFT code", "energy_above_hull_meV_per_atom": 31, "magnetic_order": "ferromagnetic"}, "notes_on_the_results": {"notes": ["At Pt2, a coarser mesh of k-points changes the gradient by 6%.", "At Pt4, a coarser mesh of k-points changes the gradient by 5%.", "By Löwdin's projections in our DFT code, Pt1's d orbitals hold 9.03 electrons, and dxy + dx²−y² − (dxz + dyz)/2 − dz² is +0.02, with z along the axis of Vzz; Pt3's d orbitals hold 9.05 electrons, and dxy + dx²−y² − (dxz + dyz)/2 − dz² is −0.06, with z along the axis of Vzz; Pt4's d orbitals hold 9.04 electrons, and dxy + dx²−y² − (dxz + dyz)/2 − dz² is +0.05, with z along the axis of Vzz. These counts move charge from anions to cations, so they compare only between sites with like neighbours, and to about 0.03 electron. A positive imbalance makes Vzz more positive, but uneven p orbitals, which aren't counted, often outweigh it.", "The gradient at Pt1, Pt2, Pt3, Pt4 and Pt5 is what is left of large parts that cancel.", "The gradient at Ni1, Ni2, Ni3, Ni4, Ni5 and Ni6 is less sure than the known error says. In our repeats of gradients over 0.3 × 10²¹ V/m² that passed our other checks, our DFT code's and VASP's sizes differed by over a quarter at 17 of 48 sites of Ni, against 4% of the sites of most other elements.", "At Ni1, Ni2, Ni3, Ni4, Ni5 and Ni6, a coarser mesh of k-points may change the gradient by up to a quarter, or by 0.04 × 10²¹ V/m² where it is small.", "We haven't compared a gradient at Pt1, Pt2, Pt3, Pt4 and Pt5 with measurement, so the known error doesn't cover it.", "Where the asymmetry is near 1, Vzz's sign and axis say little."]}, "run_times": {"this_property": ["Our DFT code, r²SCAN single point with electric field gradients (11 atoms, 1,386 k-points, spin-polarised): 4.9 min on 16 vCPUs (Intel Xeon).", "Our DFT code, r²SCAN single point with electric field gradients on a coarser k-mesh as a check (11 atoms, 693 k-points, spin-polarised): 6.5 min on 16 vCPUs (Intel Xeon).", "Our DFT code, r²SCAN single point (11 atoms, 693 k-points, spin-polarised): 7.9 min on 16 vCPUs (AMD EPYC).", "Together these used 5.1 vCPU-hours."]}}